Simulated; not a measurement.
{"formula": "CaO2", "space_group": "C2/c", "property": "electronic permittivity and Born charges", "method": {"name": "HSE06 perturbation theory, with the ions held, on the structure from r²SCAN", "program": "dft", "known_error": "In our tests of HSE06 on 19 crystals without moments, the electronic permittivity was typically 2% from the measured one, and at worst 35% too low."}, "notes": ["The indices and the reflectance, at normal incidence, hold well below the gap and above the vibrations, and the polarisability is by Clausius and Mossotti's relation. A single permittivity is a mean over directions, and the single index and the reflectance follow from the mean electronic permittivity. The principal indices are listed lowest first, and the birefringence is their spread.", "Tensors have x along a and y in the plane of a and b, and a Born tensor is that of the atom at its site's listed position, with a row for each direction of the field.", "The structure's stability wasn't tested in HSE06.", "The remaining notes are on the crystal's structure and ground state.", "The gap in r²SCAN is typically 20 to 30% too narrow, by our tests."], "structure": {"cell": {"a": 6.768, "b": 3.636, "c": 6.995, "beta": 118.15}, "sites": [["Ca", "4e", 0, 0.1422, 0.25], ["O", "8f", 0.2434, 0.1434, 0.0879]], "relaxed_in": "r²SCAN", "starting_structure": "a calculated one from the Open Quantum Materials Database"}, "values": {"electronic_permittivity": 2.97, "refractive_index": 1.72, "principal_refractive_indices": [1.649, 1.702, 1.814], "birefringence": 0.165, "reflectance_below_the_gap": 0.071, "electronic_polarisability_Å3_per_formula_unit": 3.59, "electronic_permittivity_tensor": [[2.83, 0, -0.22], [0, 2.9, 0], [-0.22, 0, 3.18]], "born_charges_e": [{"site": "Ca", "mean": 2.4, "tensor": [[2.38, 0, 0.11], [0, 2.4, 0], [0.08, 0, 2.44]]}, {"site": "O", "mean": -1.2, "tensor": [[-1.19, -0.03, -0.06], [-0.05, -1.2, -0.19], [-0.04, -0.14, -1.22]]}]}, "measured": ["Measured on CaO2 (tetragonal, I4/mmm): refractive index 1.895 (at 589 nm)."], "ground_state": {"method": "r²SCAN", "program": "dft", "energy_above_hull_meV_per_atom": 0, "magnetic_order": "none"}, "run_times": {"this_property": ["HSE06 single point (6 atoms, 32 k-points): 8 s on 16 vCPUs (AMD EPYC).", "HSE06 DFPT permittivity and Born charges with their ground state (6 atoms, 32 k-points, 32-point k-mesh for the field's response in a reduced basis, 256-point k-mesh for the sum of the electric susceptibility, 4×4×4 k-mesh for the exact exchange in that response): 10 min on 16 vCPUs (AMD EPYC).", "Together these used 2.7 vCPU-hours."]}}